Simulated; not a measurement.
{"formula": "ScCrO4", "space_group": "Fddd", "property": "lattice thermal conductivity", "of": {"temperature_K": 600}, "method": {"name": "the phonons' Boltzmann equation with three-phonon, four-phonon and isotope scattering but none by electrons or spins, and wave-like tunnelling between branches, on forces from r²SCAN+U", "program": "The DFT code, phono3py 4.13 and FourPhonon 1.3, with our own scripts for the force constants", "known_error": "Our test against measurement left out runs that failed such a check."}, "notes": ["The crystal is taken as perfectly ordered, and any mixing of its elements on one kind of site, as in a solid solution, would usually lower the conductivity, and greatly if their masses differ widely.", "The forces are those of the ferromagnetic state that was calculated, at 0 K. Heat that the spins carry is left out, and so is their scattering of phonons. That scattering would lower the lattice's part, above all where the spins are disordered. In r²SCAN+U the crystal has no gap, or one of under 0.1 eV. Heat that electrons carry, which is most of a good metal's, is left out, and so is their scattering of phonons. In our test, InAs, InSb and black phosphorus, whose calculated gaps are under 0.1 eV, came within 13% of their measured conductivities. Cu, TiC and θ-TaN came within 15% of the lattice's part in published calculations that have that scattering, but W was 4 times as high. Al was about 2 to 3.5 times as high as published even without it. TiN, HfN, TaC and NbC, which were checked for their high values, were 4 to 9 times as high as published lattice parts.", "The supercells' electrons are smeared by 0.2 eV, which weakens any anomaly that comes from the Fermi surface.", "Wavevectors q are in the reciprocal axes of the conventional cell.", "The remaining notes are on the crystal's structure and ground state.", "r²SCAN+U can choose the wrong magnetic order, or give one to a crystal that really has none."], "caution": "Some of these results are doubtful; see the notes after them.", "structure": {"origin_choice": 2, "cell": {"a": 6.06, "b": 9.545, "c": 9.612}, "sites": [["Sc", "8a", 0.125, 0.125, 0.125], ["Cr", "8b", 0.125, 0.125, 0.625], ["O", "32h", 0.0556, 0.2753, 0.9652]], "relaxed_in": "r²SCAN+U (U = 1 eV on Cr)", "starting_structure": "a calculated one from the Alexandria database"}, "values": {"conductivity_W_per_m_K": null}, "ground_state": {"method": "r²SCAN+U", "program": "dft", "energy_above_hull_meV_per_atom": 60, "magnetic_order": "ferromagnetic", "kind_of_order_is_decided_in_this_method": false}, "notes_on_the_results": {"notes": ["The conductivity isn't settled, since the fitted force constants miss the harmonic forces by 5.3%, where the limit is 5%. That is a failure of the fit, which in a magnet or a metal can come of the electrons changing their state as the atoms move.", "Its phonons' widths are on average 13.4% of their frequencies, where we trust this perturbation theory only up to 8%. The solution itself came to 1.84 W/(m K), as a mean over directions. That and the figures below may be far off, and count as no values. In our tests, crystals that were too anharmonic mostly came out at 0.4 to 0.9 times their measured conductivities, but CuI at 4 times. The force constants were fitted to the forces in 110 randomly displaced supercells, without the long-range forces of Born charges, which need a gap.", "By direction, the solution came to 2.41 W/(m K) along a, 1.51 along b and 1.62 along c.", "The heat capacity is 3.27 MJ/(m³ K). In displacements as large as classical thermal motion's, the cubic forces are 23% of the harmonic ones. The strongest bonds set that figure, which says little of a loosely held atom. Over all the modes, most of which carry little heat, the phonons' widths are on average 13.4% of their frequencies. Four-phonon collisions make 21% of the scattering of those that carry the heat.", "Half of the heat is carried by phonons below 141 cm⁻¹, and nine tenths below 744, in a spectrum that reaches 953 and whose widest gap runs from 437 to 685. Half is carried by free paths of over 0.72 nm, in modes that hold 5.1% of the heat capacity. Half is carried by phonons that are faster than 2.8 km/s, and half by those that live longer than 0.28 ps. These medians follow whichever modes still carry the heat, so more scattering can raise them.", "By frequency, in steps of 100 cm⁻¹ from zero, the shares of the heat are 41, 23, 14, 7, 1, 0, 0, 6 and 5%, with 1% above 900. By branch, counted from the lowest at each wavevector, the first 6 carry 15, 12, 20, 3, 2 and 3%, and the other 30 together 46%.", "These are the 8 modes with the largest shares of the heat on this mesh of 700 wavevectors, each with its number of equivalent wavevectors, its frequency, speed and lifetime, and their joint share: branch 3 at q = (0, 1/5, 0), ×2, 51 cm⁻¹, 7.1 km/s, 6.4 ps, 4.8%; branch 3 at q = (0, 0, 1/5), ×2, 50 cm⁻¹, 7.1 km/s, 5.9 ps, 4.4%; branch 1 at q = (0, 1/5, 1/5), ×4, 29 cm⁻¹, 2.8 km/s, 10 ps, 2.1%; branch 3 at q = (1/7, 0, 0), ×2, 72 cm⁻¹, 8.9 km/s, 1.2 ps, 1.7%; branch 3 at q = (1/7, 1/5, 0), ×4, 84 cm⁻¹, 8.0 km/s, 0.77 ps, 1.4%; branch 3 at q = (1/7, 0, 1/5), ×4, 85 cm⁻¹, 8.1 km/s, 0.68 ps, 1.2%; branch 1 at q = (1/7, 1/5, 1/5), ×8, 40 cm⁻¹, 3.2 km/s, 2.4 ps, 1.2%; branch 3 at q = (0, 1/5, 1/5), ×4, 73 cm⁻¹, 6.7 km/s, 1.0 ps, 1.2%. The modes nearest Γ also stand for the longer waves that the mesh misses, so their shares, and those of the lowest frequencies, depend on the mesh. The four-phonon rates are sampled at random, so the lifetime and share of a mode that is scattered mostly that way can be far off.", "It would be 15% higher without four-phonon scattering, the same with one isotope of each element, and 1% higher by relaxation times. Tunnelling between modes gives 48% of it, or 0.89 W/(m K), which is left out of the shares of the heat above. Our own correction for the longest sound waves, which phono3py's mesh samples poorly, gives 5% of the conductivity. In grains of 100 nm, whose walls scatter every phonon, it is 1.78 W/(m K), or 97% as much. That includes 0.89 W/(m K) of tunnelling, which was calculated again with the walls' scattering added to the modes' widths. Of the heat in those grains, tunnelling aside, half is carried below 153 cm⁻¹ and nine tenths below 766, and the lowest three branches carry 44%. With tunnelling, the conductivity within such a grain is 2.38 W/(m K) along a, 1.43 along b and 1.55 along c. Tunnelling isn't calculated again for the mean values without four-phonon scattering and with one isotope of each element, but is held at 0.89 W/(m K).", "By the fitted force constants, the lowest optical mode at Γ is 96 cm⁻¹, with 98% of its kinetic energy on O; and the lowest mode of the waves that double the cell, at the zone-boundary point q = (0, 1, 0), is 78 cm⁻¹, with 56% of its kinetic energy on Sc, 28% on Cr and 16% on O. A mode can be low because its atoms are heavy, so these shares needn't show which atom is held most loosely.", "At 600 K its phonons are strongly damped. Heat then also shifts their frequencies, which is left out, and can change the value by a third or more.", "A separate calculation of its harmonic spectrum, by frozen waves, found no imaginary mode at its own wavevectors.", "The remaining notes are on the crystal's structure and ground state.", "The magnetic order is undecided, since the lowest states are too close to rank with confidence.", "The gap depends on the order: in r²SCAN+U and on the same k-points, another state, with opposed spins and no net moment, has a gap of 0.40 eV.", "The crystal comes out as a metal with its U, which suits insulators: a U favours moments, and an order of charges or orbitals that would open a gap can be missed."]}, "run_times": {"this_property": ["Drawing of randomly displaced supercells: 2 s on 4 vCPUs (AMD EPYC).", "r²SCAN+U single point, 122 runs (spin-polarised): from 40 s (36 atoms, 50 k-points) to 6.0 min (36 atoms, 96 k-points) on 16 vCPUs, summing to 3.9 h.", "phono3py and FourPhonon, phonon Boltzmann transport with three-phonon scattering and randomly sampled four-phonon processes, after a fit of force constants to given forces (12 atoms, 700 three-phonon q-points): 4.6 min on 16 vCPUs (AMD EPYC).", "Together these used 63 vCPU-hours."]}}